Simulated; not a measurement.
{"formula": "Y4SnGeC", "space_group": "Cmcm", "property": "orbital make-up of the electronic states", "method": {"name": "r²SCAN, with Löwdin's projections of the states", "program": "our DFT code", "known_error": "In our tests on 61 crystals, our DFT code and VASP agreed within 0.05 eV on a centre and 1 point on a share nine times in ten, but another choice of orbitals often changes a share by 10 to 60% of itself, and typically moves a centre by 0.1 eV, or by 0.3 for an early metal's d and 0.7 for a metal's p."}, "notes": ["Our DFT code projects the states on free atoms' orbitals, made orthogonal by Löwdin's method, and our own script averages over energy, so counts and shares are approximate.", "A shell's centre is the mean energy of the middle 80% of its filled states, over all its element's atoms, and its marks are the means around their 10% and 90% points. Its count includes its share of the bonds, so a formally empty shell has one too.", "Energies are from the Fermi level, and states are counted down to −17 eV. A shell may have gaps between its marks, so its centre is a mean and needn't be a level. Weight in a distant band can pull a mark far out, and the centre too.", "Densities of states are of both spins, and are converged to about 5%, except beside narrow peaks and in dips. Those at the Fermi level are averaged over about 0.1 eV, so beside a steep edge they take in its tail.", "The rest of the states lies in shells that aren't named, such as most elements' outer s, or in no orbital, as between the atoms. Most metals' empty p shells aren't projected on, so their neighbours' counts and shares take in part of that weight.", "The d shell of Y is wide enough to take in part of the neighbours' states, so its weight in the filled states and at the Fermi level can be too high.", "These states are calculated without spin–orbit coupling, which would split Sn 5p."], "values": {"filled_shells": {"Y 4d": {"electrons_per_atom": 1.9, "centre_eV": null, "lower_mark_eV": null, "upper_mark_eV": -1.0}, "Sn 5s": {"electrons_per_atom": 1.4, "centre_eV": -7.47, "lower_mark_eV": -7.7, "upper_mark_eV": -6.4}, "Sn 5p": {"electrons_per_atom": 3.3, "centre_eV": -2.0, "lower_mark_eV": -3.4, "upper_mark_eV": -1.1}, "Ge 4s": {"electrons_per_atom": 1.4, "centre_eV": -8.15, "lower_mark_eV": -8.4, "upper_mark_eV": -7.2}, "Ge 4p": {"electrons_per_atom": 3.4, "centre_eV": -1.88, "lower_mark_eV": -3.3, "upper_mark_eV": -1.1}, "C 2p": {"electrons_per_atom": 3.3, "centre_eV": -2.42, "lower_mark_eV": -3.7, "upper_mark_eV": -1.3}}, "states_at_the_fermi_level_per_eV_per_atom": 0.072, "mean_states_per_eV_per_atom_in_ranges_from_the_fermi_level": {"−1.5 to 0 eV": 0.4, "−0.3 to 0 eV": 0.046, "0 to 0.3 eV": 0.2, "0 to 1.5 eV": 0.58}, "shares_at_the_fermi_level_percent": {"Y 4d": 68, "Ge 4p": 11, "Sn 5p": 10, "C 2p": 5, "the rest": 5}, "states_at_the_fermi_level_per_eV_per_atom_of_its_element": {"Y 4d": 0.085, "Sn 5s": 0.002, "Sn 5p": 0.052, "Ge 4s": 0.002, "Ge 4p": 0.055, "C 2p": 0.025}}, "structure": {"cell": {"a": 6.699, "b": 15.576, "c": 6.706}, "sites": [["Y", "4c", 0, 0.0824, 0.25], ["Y", "4c", 0, 0.4104, 0.25], ["Y", "8d", 0.25, 0.25, 0], ["Sn", "4c", 0, 0.6084, 0.25], ["Ge", "4c", 0, 0.8861, 0.25], ["C", "4c", 0, 0.2488, 0.25]], "relaxed_in": "r²SCAN", "starting_structure": "a calculated one from the Alexandria database"}, "ground_state": {"method": "r²SCAN", "program": "our DFT code", "energy_above_hull_meV_per_atom": 48, "magnetic_order": "none"}, "notes_on_the_results": {"notes": ["Part of Y 4d lies far down, among the s bands, which pull its lower mark down to −7.4 eV, and can pull its centre too, which comes out at −2.51 eV, so neither is given as a value.", "Within 1.5 eV of the Fermi level the density of states, per eV and atom and averaged over about 0.1 eV, is highest (1.22) at the lower end of that range. Within 1.5 eV of the Fermi level it is lowest (0.041) at −0.10 eV."]}, "run_times": {"this_property": ["Our DFT code, r²SCAN single point with density of states (14 atoms, 6×6×6 k-mesh, 1,210-point k-mesh for the density of states): 51 s on 16 vCPUs (AMD EPYC)."]}}